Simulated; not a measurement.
{"material": "amorphous Si₂₅Te₄₀Se₃₅", "nominal_atomic_percent": {"Se": 35.0, "Si": 25.0, "Te": 40.0}, "how_its_cells_were_made": "A learned potential (a NEP) cooled 6 melts of about 100 atoms (starting temperature 1200 K) at 0.7 K/ps, under 0.3 GPa, and another, PET-MAD, annealed them. VASP, in r²SCAN+rVV10 without spin, then relaxed each glass's atoms and volume at 0 K. The melts were cooled under a load, which was chosen to bring six trial glasses near their measured densities. So fast a quench leaves more disorder than a real glass has, and the composition may really crystallise or unmix.", "cell": "Number 1 of 6. One cell's values scatter about the glass's.", "atoms_in_the_cell": {"Se": 35, "Si": 25, "Te": 40}, "structure": {"method": "A learned potential's quench, last relaxed in r²SCAN+rVV10 by our DFT code.", "cubic_cell_side_angstrom": 15.118, "positions_angstrom": {"Se": [[0.44, 2.89, 2.08], [1.3, 6.4, 8.65], [8.11, 3.41, 8.92], [10.83, 13.83, 2.1], [1.37, 8.82, 11.72], [2.85, 14.65, 9.74], [1.98, 0.84, 5.08], [4.49, 6.81, 6.18], [11.16, 1.32, 9.59], [3.15, 3.38, 7.48], [1.42, 13.19, 12.64], [7.84, 11.74, 2.08], [4.27, 11.42, 11.19], [7.68, 10.36, 10.17], [13.78, 10.74, 5.11], [0.44, 10.09, 1.88], [1.47, 8.63, 5.32], [3.46, 9.13, 8.74], [6.52, 0.6, 7.55], [12.21, 1.89, 3.08], [5.83, 12.35, 7.48], [9.03, 13.26, 5.75], [12.86, 1.12, 14.87], [14.65, 3.61, 6.14], [14.76, 9.84, 8.6], [9.78, 2.19, 6.1], [2.58, 4.5, 4.2], [10.33, 5.71, 4.99], [13.5, 6.84, 10.89], [11.96, 8.11, 7.01], [7.53, 0.24, 0.95], [8.5, 7.69, 14.07], [11.62, 4.74, 8.44], [6.03, 14.5, 4.17], [9.52, 12.48, 7.93]], "Si": [[7.63, 2.47, 6.85], [0.46, 10.31, 6.5], [8.86, 13.49, 1.01], [6.9, 13.92, 6.19], [11.19, 0.84, 1.32], [13.98, 1.29, 1.75], [4.21, 4.56, 5.83], [9.23, 1.68, 0.36], [10.25, 2.93, 8.23], [5.86, 12.55, 2.93], [14.27, 8.46, 12.3], [1.34, 8.57, 9.44], [7.69, 11.12, 8.03], [0.87, 14.64, 10.93], [13.37, 1.19, 8.91], [9.32, 7.53, 1.07], [1.69, 1.1, 2.81], [6.54, 6.55, 14.07], [11.58, 7.62, 4.81], [10.53, 6.34, 7.17], [1.72, 3.0, 5.7], [6.5, 11.95, 11.33], [14.9, 9.17, 3.87], [3.5, 6.91, 8.24], [3.46, 13.52, 11.64]], "Te": [[3.68, 2.43, 14.65], [2.59, 8.65, 1.48], [10.89, 9.48, 1.3], [4.07, 1.48, 2.07], [2.71, 5.02, 0.01], [13.58, 7.05, 3.4], [0.25, 14.31, 2.05], [13.5, 5.12, 14.54], [13.23, 10.74, 12.01], [6.84, 14.38, 10.82], [6.95, 4.5, 12.62], [11.0, 7.57, 10.7], [4.89, 7.94, 12.74], [0.48, 1.69, 12.09], [7.54, 7.84, 2.83], [3.9, 10.52, 15.04], [13.44, 1.39, 6.39], [2.67, 12.31, 4.32], [5.56, 6.44, 1.32], [5.18, 14.79, 12.98], [8.31, 6.99, 8.24], [10.7, 5.43, 1.46], [4.07, 13.02, 1.15], [9.73, 4.3, 12.59], [13.93, 13.95, 9.64], [13.86, 7.86, 14.72], [5.2, 5.58, 9.47], [10.8, 9.6, 12.56], [7.09, 11.33, 13.69], [6.48, 3.76, 5.01], [9.49, 12.68, 13.82], [4.9, 10.61, 4.17], [3.85, 5.55, 11.85], [1.91, 12.29, 6.93], [15.09, 2.88, 9.67], [8.46, 3.77, 1.53], [0.76, 5.05, 13.18], [7.59, 9.06, 6.56], [9.59, 1.6, 12.99], [10.17, 9.59, 3.96]]}}, "density": {"method": "The volume that VASP's r²SCAN+rVV10 gave after the learned potential's quench.", "known_error": "It was about 4% under the measured density in 32 chalcogenide glasses and films.", "g_per_cm3": 4.12}, "thermal_conductivity": {"method": "Calculated by the harmonic theory of Allen and Feldman, in r²SCAN+rVV10 without spin, by our plane-wave PAW DFT code. That relaxed the cell's atoms again at its volume, to 0.003 eV/Å, and found its force constants by perturbation theory, at 300 eV and Γ. They were interpolated to 4×4×4 wavevectors, with the long-ranged forces of the Born charges. A mode's diffusivity sums its couplings to the others by the heat flux, and we gave that sum's delta function a Gaussian's standard deviation of 0.38 meV, which is four spacings of the lower half of the modes. The modes have Bose–Einstein statistics, and the structure is frozen at every temperature. Anharmonicity, the long free paths of sound waves, any electrons' heat and a film's interfaces are left out.", "known_error": "It usually reads low, and it failed its check on changes. For about 35 chalcogenide glasses and films at room temperature, it gave a median of about 0.75 of the measured value, and 0.6 to 1.15 for eight in ten. Most bulk selenides read about 0.7, as did Ge₂Sb₂Te₅, the best-measured film, while one laboratory's films and two Te-rich glasses mostly read high. It followed the changes among bulk Ge–Ga–Se glasses, but among like tellurides it did worse than assuming none. Other temperatures are unchecked, and many such glasses soften or crystallise below 600 K.", "at_300_k_w_per_m_k": 0.117, "along_x_y_and_z_at_300_k_w_per_m_k": [0.138, 0.106, 0.105], "by_temperature_w_per_m_k": {"100 K": 0.103, "150 K": 0.109, "200 K": 0.113, "250 K": 0.115, "300 K": 0.117, "400 K": 0.118, "500 K": 0.119, "600 K": 0.12}}, "dielectric_response": {"method": "Perturbation theory in r²SCAN+rVV10 by our DFT code, on one shifted k-point, with the ions' part from the harmonic modes at Γ. One soft mode can dominate that part in a cell.", "known_error": "These weren't checked against measurements, and defect levels in a quenched cell's gap can inflate them. In 99 chalcogenide cells the electronic constant was a median 6% above that of a method in VASP, and the static one 9%. In this cell, the program warned that the k-points may be too few for this response.", "electronic_dielectric_constant": 6.92, "static_dielectric_constant": 9.02, "mean_born_charges_e": {"Se": -1.25, "Si": 2.19, "Te": -0.27}}, "run_times": ["r²SCAN+rVV10 relaxation, perturbation theory with a field and Allen–Feldman sums in our DFT code (100 atoms): 1,089 s on 16 vCPUs (AMD EPYC)."]}